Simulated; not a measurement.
{"formula": "La4Cu3Sb8", "space_group": "P-4m2", "property": "relaxed structure and formation energy", "method": {"name": "r²SCAN+rVV10", "program": "dft"}, "notes": ["A learned potential took the relaxation's first steps, and DFT finished it. No distortion of lower symmetry was looked for, except any that an order of spins or orbitals brings, so the crystal may be unstable against one.", "The values with spin–orbit coupling rest on a further run, with no atom moved. All the others leave it out.", "The hull is built from a list of measured and predicted phases of these elements, in the same method. Most of those were relaxed by a learned potential and then loosely by DFT, which in a few left the potential's cell as it was.", "In our tests the cohesive energies of 22 transition metals missed by 0.4 eV per atom on average, and a compound carries its elements' errors in proportion.", "The states at the Fermi level are averaged over about 0.1 eV.", "A label such as La1 counts that element's sites, in the structure's order.", "The formation energy is relative to double hcp La, fcc Cu and rhombohedral Sb."], "caution": "Some of these results are doubtful; see the notes after them.", "structure": {"cell": {"a": 4.386, "c": 20.33}, "sites": [["La", "2g", 0, 0.5, 0.1266], ["La", "2g", 0, 0.5, 0.6158], ["Cu", "1a", 0, 0, 0], ["Cu", "1b", 0.5, 0.5, 0], ["Cu", "1c", 0.5, 0.5, 0.5], ["Sb", "2e", 0, 0, 0.2544], ["Sb", "2f", 0.5, 0.5, 0.2552], ["Sb", "2g", 0, 0.5, 0.4356], ["Sb", "2g", 0, 0.5, 0.9264]], "relaxed_in": "r²SCAN+rVV10", "before_relaxation": {"source": "a calculated one from the Alexandria database", "space_group": "P-4m2", "cell": {"a": 4.437, "c": 20.169}, "sites": [["La", "2g", 0, 0.5, 0.1266], ["La", "2g", 0, 0.5, 0.6164], ["Cu", "1a", 0, 0, 0], ["Cu", "1b", 0.5, 0.5, 0], ["Cu", "1c", 0.5, 0.5, 0.5], ["Sb", "2e", 0, 0, 0.2546], ["Sb", "2f", 0.5, 0.5, 0.2551], ["Sb", "2g", 0, 0.5, 0.434], ["Sb", "2g", 0, 0.5, 0.9246]]}}, "values": {"formation_energy_eV_per_atom": -0.88, "energy_above_hull_meV_per_atom": 3, "cohesive_energy_eV_per_atom": 4.33, "band_gap_eV": 0.0, "states_at_fermi_level_per_eV_per_atom": 0.33, "unenhanced_sommerfeld_coefficient_mJ_per_K2_per_mol_of_atoms": 0.79, "density_g_per_cm3": 7.31, "volume_Å3_per_atom": 26.07, "magnetic_order": "none", "formation_energy_with_spin_orbit_eV_per_atom": -0.885, "band_gap_with_spin_orbit_eV": 0.0, "states_at_fermi_level_with_spin_orbit_per_eV_per_atom": 0.32, "dimensions_of_bonding": 3, "is_polar": false, "nearest_neighbours_Å": {"Cu–Sb": 2.55, "Sb–Sb": 3.1, "La–Cu": 3.22, "La–Sb": 3.27}, "neighbours": {"La1": "8 Sb (4 at 3.28, 2 at 3.40 and 2 at 3.41 Å) and 4 Cu at 3.38 Å [1 more Sb at 4.07 Å]", "La2": "2 Cu at 3.22 Å and 9 Sb at 3.27 to 3.66 Å", "Cu1 and Cu2": "4 Sb at 2.65 Å, 4 Cu at 3.10 Å and 4 La at 3.38 Å", "Cu3": "4 Sb at 2.55 Å and 4 La at 3.22 Å", "Sb1 and Sb2": "4 Sb at 3.10 Å and 4 La at 3.40 to 3.43 Å", "Sb3": "2 Cu at 2.55 Å (118° apart) and 5 La (4 at 3.27 and 1 at 3.66 Å)", "Sb4": "4 Cu at 2.65 Å and 4 La at 3.28 Å"}, "lowest_mixture_of_other_formulas": [{"formula": "LaCuSb2", "space_group": "P4/nmm", "share_of_atoms": 0.8, "formation_energy_eV_per_atom": -0.844, "structure_is_from": "the Materials Project"}, {"formula": "LaSb2", "space_group": "Cmce", "share_of_atoms": 0.2, "formation_energy_eV_per_atom": -1.043, "structure_is_from": "the Materials Project"}], "energy_above_that_mixture_meV_per_atom": 3}, "notes_on_the_results": {"notes": ["Another structure of this formula, one from the Materials Project in space group I-42m, lies 5 meV per atom below the crystal, which counts as a tie, and has nearly the same volume.", "No lower state came from starting with parallel spins."], "on_the_method": {"known_error": "On compounds with a large volume per atom in our tests, it missed measured formation enthalpies by 0.06 eV per atom and volumes by 1.7% on average. Its competing phases and elements may have used any of our builds. Put on one zero, their energies agreed within 0.13 meV per atom in nine of ten, but about one magnetic run in fifty ended in another state."}}, "run_times": {"relaxation_and_ground_state": ["The learned potential PET-MAD, first guess at the structure, which DFT may not use (15 atoms): 8 s on 4 vCPUs (AMD EPYC).", "r²SCAN+rVV10 single point, 2 runs (15 atoms): 28 s (98 k-points, light settings) and 36 s (32 k-points, spin-polarised) on 4 vCPUs (Intel Xeon).", "r²SCAN+rVV10 single point, 3 runs (15 atoms): from 14 s (98 k-points, spin-polarised, light settings) to 24 s (256 k-points) on 16 vCPUs (Intel Xeon), summing to 52 s.", "r²SCAN+rVV10 relaxation, 2 runs (15 atoms): 30 s (98 k-points, 6 steps) and 39 s (256 k-points, 4 steps) on 16 vCPUs (Intel Xeon).", "r²SCAN+rVV10 single point with band energies (15 atoms, 128 k-points, bands at 70 k-points): 27 s on 16 vCPUs (Intel Xeon).", "r²SCAN+rVV10 single point with density of states (15 atoms, 50 k-points, 400-point k-mesh for the density of states): 22 s on 16 vCPUs (Intel Xeon).", "r²SCAN+rVV10+SOC single point with density of states (15 atoms, 50 k-points, 400-point k-mesh for the density of states): 1.7 min on 16 vCPUs (Intel Xeon).", "Together these used 77 vCPU-minutes."]}}